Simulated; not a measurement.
{"formula": "HoPt3", "space_group": "Pm-3m", "property": "relaxed structure and ground state", "method": {"name": "B3LYP", "program": "our DFT code", "in_general": "The crystal is relaxed with density functional theory in our DFT code, a plane-wave PAW code, using B3LYP, a hybrid functional that was fitted to molecules, with a fifth of exact exchange, with spin. DFT starts from a learned potential's guess (PET-MAD or PET-OMat) where that lies near the starting structure, and from the starting structure too where the guess goes far. A few collinear magnetic orders are tried wherever a moment survives, and the relaxation keeps the starting symmetry unless such an order lowers it. All this is at 0 K, for perfectly ordered crystals, without zero-point energy, spin–orbit coupling, a Hubbard U or long-range dispersion forces. Here r²SCAN relaxes each crystal first and searches its magnetic orders. B3LYP then relaxes it again on a coarser k-mesh, and its energy is corrected to the usual mesh by the change that r²SCAN shows between the two. In HSE06, where we tested it, that leaves an error of about 2 meV per atom in an insulator, and up to 20 in a metal. Where both functionals give a crystal no moments and a gap of over 0.15 eV, and r²SCAN shows that the coarser mesh displaces its structure, that is corrected in the same way.", "caveats": ["Holding 4f in the core can leave false steps in formation energy against La and Lu, which keep it in the valence. We haven't measured them in B3LYP. A frozen 4f shell overstates the lanthanides' contraction. In our r²SCAN tests against measured cells, insulators' volumes were typically 2% too large with Pr or Nd and 1 to 2% too small with Dy to Tm, against 0.5% too large with Y, La or Lu.", "Our PAW files hold the 4f electrons of Ho in the core, as those of a trivalent ion, so its 4f moments and levels are left out unless a method treats that shell by name."]}, "notes": ["Ho is calculated as trivalent, with its 4f electrons held in the core, so their moment and levels are left out. Its PAW file is pslibrary's, regenerated by Quantum ESPRESSO 7.5's atomic code with an added f projector that was set by agreement with VASP.", "Holding 4f in the core can leave false steps in formation energy against La and Lu, which keep it in the valence. We haven't measured them in B3LYP. A frozen 4f shell overstates the lanthanides' contraction. In our r²SCAN tests against measured cells, insulators' volumes were typically 2% too large with Pr or Nd and 1 to 2% too small with Dy to Tm, against 0.5% too large with Y, La or Lu.", "B3LYP began from r²SCAN's result, and ran on a coarser k-mesh. Its energy is corrected to the usual mesh by the change that r²SCAN shows between the two, which in a metal leaves it uncertain by 5 to 20 meV per atom."], "values": {"volume_Å3_per_atom": 17.83, "density_g_per_cm3": 17.46, "formation_energy_eV_per_atom": -1.228, "band_gap_eV": 0.0, "magnetic_order_without_4f_moments": "none"}, "structure": {"cell": {"a": 4.147}, "sites": [["Ho", "1a", 0, 0, 0], ["Pt", "3c", 0, 0.5, 0.5]], "relaxed_in": "B3LYP", "starting_structure": "a measured one from the Crystallography Open Database", "before_relaxation": {"space_group": "Pm-3m", "cell": {"a": 4.058}, "sites": [["Ho", "1a", 0, 0, 0], ["Pt", "3c", 0, 0.5, 0.5]]}}, "measured": ["Measured at an unlisted temperature: a = 4.058 Å (Moriarty et al., Acta Crystallographica 19, 285, 1965; COD 2310228). The relaxed volume is 6.7% larger."], "notes_on_the_results": {"notes": ["Relaxed HoPt₃: space group Pm-3m, 4 atoms in the primitive cell, 17.83 Å³ per atom, 17.46 g/cm³", "Neighbours: Ho has 12 Pt at 2.93 Å [cuboctahedron]. Pt has 4 Ho at 2.93 Å and 8 Pt at 2.93 Å [cuboctahedron].", "Formation energy: −1.228 eV per atom, from hcp Ho (space group P6_3/mmc, with weak antiferromagnetic 5d moments in B3LYP) and fcc Pt (space group Fm-3m, ferromagnetic in the lowest state that our search found in B3LYP, unlike the real metal).", "Magnetism: no moments. Ho's 4f moment is left out, since its 4f electrons are held in the core. No lower state with moments came from a search in r²SCAN, or from a start with high spins in B3LYP.", "r²SCAN had relaxed the crystal to 16.93 Å³ per atom.", "Band gap (B3LYP): none, so it is a metal."]}, "run_times": {"this_calculation": ["Our DFT code, r²SCAN single point, 6 runs (4 atoms): from 6 s (500 k-points, light settings) to 30 s (3,456 k-points) on 4 vCPUs (Intel Xeon), summing to 63 s.", "Our DFT code, r²SCAN relaxation, 2 runs (4 atoms): 11 s (9×9×9 k-mesh, 5 steps) and 17 s (3,456 k-points, 2 steps) on 4 vCPUs (Intel Xeon).", "Our DFT code, B3LYP single point, 3 runs (4 atoms, 500 k-points): from 44 s to 1.8 min (spin-polarised) on 16 vCPUs, summing to 3.5 min.", "Our DFT code, B3LYP relaxation (4 atoms, 500 k-points, 6 steps): 3.5 min on 16 vCPUs (Intel Xeon).", "Together these used 2.0 vCPU-hours."]}}